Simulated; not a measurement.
{"reaction": "Ru(iPr-amd)2(CO)2 + H2 → RuH(iPr-amd)(CO)2 + HiPr-amd", "what": "Exchange of iPr-amd in dicarbonylbis(N,N'-diisopropylacetamidinato)ruthenium with H2, in the gas", "ligands": {"iPr-amd": "N,N'-diisopropylacetamidinato", "CO": "carbonyl"}, "about": "Each species is calculated as one uncharged molecule in vacuum, in its lowest form found, whatever its form in a real solid, liquid or vapour. Molecules are chosen to fill series, and some have never been made.", "series": ["Exchange of X in Ru(CO)2X2 with H2, in the gas"], "method": {"program": "The DFT code, in Gaussian basis sets, with all electrons and scalar relativity (X2C).", "structures": "Shapes, conformers and spins were searched with the learned potential OrbMol-v2. The lowest few of each spin were then relaxed in PBE0-D3(BJ), which also gave the harmonic vibrations. That used x2c-TZVPPall on C and H, and the energies' basis on other atoms.", "energies": "Single points on those structures, each with a search for lower electronic states, in x2c-TZVPPall (quadruple zeta from K on) with added diffuse functions, and with no counterpoise correction. Open shells are unrestricted, and so is a singlet where that lowers it. Each species has the spin that is lowest in ωB97M-V, which is the main method. ωB97M(2) is a double hybrid. Its second-order term can fail badly for a partly filled d shell, above all in the first row.", "thermal_terms": "An ideal gas at 1 bar, of rigid rotors with PBE0-D3(BJ)'s unscaled harmonic vibrations. The entropy of modes under about 100 cm⁻¹ is damped by Grimme's formula. Only one conformer counts, so entropies and free energies of floppy molecules are rough. All the methods share these terms, and the spin–orbit shift.", "charges_and_bond_orders": "Intrinsic charges and spin populations come from the DFT code's own form of intrinsic atomic orbitals, and bond orders are Wiberg–Mayer indices in similar orbitals.", "spin_orbit_coupling": "Its shift is that of self-consistent two-component PBE0, in a triple-zeta basis with spin–orbit core potentials on heavy atoms. A light degenerate radical has its first-order lowering instead, and a free F, Cl or Br atom has its hydride's shift plus that lowering (an atom's from the DFT code's built-in PBE atom)."}, "check_against_measurements": "This reaction counts as unchecked, as the check had too few cases like it. On 30 measured exchange enthalpies (nearly all the mean, per ligand, of replacing all of a centre's halides, methyls or hydrides with HF or water), ωB97M-V is off by a mean of 5 kJ/mol (11%), and passes the marks that were set beforehand.", "check_of_the_search": "Of 139 random reactions that were searched again, with 2.5 times the effort and other random starts, 0 of 263 species and 2 of 32 saddles came out over 4 kJ/mol lower. The largest fall in a barrier was 41 kJ/mol (13%). The reaction enthalpies moved by a mean of 0.1 kJ/mol (0.04%). That leaves out 1 whose repeat hadn't ended.", "products_less_reactants": {"enthalpy_at_298_K_kJ_per_mol": {"ωB97M-V": 69.3, "PBE0-D3(BJ)": 58.2, "r²SCAN-D4": 70.1, "ωB97M(2)": 85.7}, "agreement": "The 4 values agree on its sign. They span 28 kJ/mol, or 40% of ωB97M-V's.", "its_parts_kJ_per_mol": {"ωB97M-V electronic energy": 54.8, "spin–orbit shift": 0.0, "PBE0-D3(BJ) zero-point energy": 20.7, "heating to 298 K": -6.3}, "PBE0-D3(BJ)_entropy_at_298_K_J_per_mol_K": 113, "ωB97M-V_Gibbs_energy_at_1_bar_kJ_per_mol": {"298 K": 36, "500 K": 12, "700 K": -10}, "D3(BJ)_dispersion's_part_of_PBE0's_value_kJ_per_mol": 47.2}, "barrier": {"path": "One step, in the reactant's spin, in which one molecule of the co-reactant binds to the centre, and passes a hydrogen to the leaving ligand's donor atom. No other mechanism was searched, and one may be faster. Oxidative addition followed by reductive elimination, a common path on a centre with d electrons to spare, wasn't searched.", "search": "It's the lowest found in 48 tries with the learned potential OrbMol-v2, refined in PBE0-D3(BJ). Only the potential's own saddle, which lies close by, was followed downhill to both sides.", "check_against_measurements": "This kind of step is unchecked, as the check had no such case. A check on 9 measured activation energies (of β-hydride elimination from alkyls of B, Al and Ga, and of the decay of SiH4, Si2H6 and GeH4) missed its marks, as only 5 gave a saddle in PBE0. With ωB97M-V added for such saddles, 9 of the same cases give one, and ωB97M-V is off by a mean of 10 kJ/mol (6.3%), and most on Si2H6, whose saddle lies under its products. Its changes between like molecules are 83% off, and too few are clear for a verdict.", "from_the_separate_reactants_to_the_saddle_without_tunnelling": {"enthalpy_at_298_K_kJ_per_mol": {"ωB97M-V": 120.7, "PBE0-D3(BJ)": 116.5, "r²SCAN-D4": 112.5, "ωB97M(2)": 127.4}, "agreement": "The 4 values agree on its sign. They span 15 kJ/mol, or 12% of ωB97M-V's.", "its_parts_kJ_per_mol": {"ωB97M-V electronic energy": 116.4, "spin–orbit shift": 0.0, "PBE0-D3(BJ) zero-point energy": 12.2, "heating to 298 K": -7.9}, "PBE0-D3(BJ)_entropy_at_298_K_J_per_mol_K": -123, "ωB97M-V_Gibbs_energy_at_1_bar_kJ_per_mol": {"298 K": 157, "500 K": 181, "700 K": 204}, "D3(BJ)_dispersion's_part_of_PBE0's_value_kJ_per_mol": -4.8}, "saddle_in_PBE0-D3(BJ)": {"imaginary_wavenumber_cm⁻¹": 410, "breaking": [{"bond": "H–H", "length_Å": 0.782, "order": 0.82}, {"bond": "Ru–N", "length_Å": 2.781, "order": 0.06}], "forming": [{"bond": "N–H", "length_Å": 1.929, "order": 0.07}, {"bond": "Ru–H", "length_Å": 2.215, "order": 0.05}], "moving_hydrogen's_intrinsic_charge_e": 0.04, "centre's_intrinsic_charge_e": 0.81, "atoms_Å": "Ru 0.000 0.000 0.000; C -3.495 0.278 -1.869; C -3.361 0.266 -0.350; C -3.501 1.671 0.204; N -2.113 -0.342 0.051; C -1.967 -1.648 0.195; C -3.108 -2.611 0.285; N -0.688 -1.967 0.250; C -0.103 -3.279 0.327; C 0.805 -3.409 1.540; C 0.654 -3.597 -0.956; H -2.712 0.899 -2.309; H -4.461 0.686 -2.174; H -3.400 -0.727 -2.285; H -4.185 -0.335 0.056; H -4.460 2.098 -0.096; H -3.438 1.676 1.291; H -2.704 2.306 -0.182; H -2.782 -3.596 0.606; H -3.849 -2.247 0.997; H -3.601 -2.712 -0.683; H -0.907 -4.016 0.431; H 1.220 -4.417 1.604; H 1.640 -2.708 1.472; H 0.259 -3.199 2.461; H 1.473 -2.889 -1.099; H 1.080 -4.601 -0.917; H -0.004 -3.531 -1.824; C -0.422 2.639 4.317; C -1.395 2.076 3.285; C -2.080 0.831 3.834; N -0.730 1.725 2.057; C -0.426 2.586 1.134; C -0.670 4.068 1.266; N 0.102 2.095 0.004; C 0.576 2.975 -1.046; C 1.931 2.550 -1.591; C -0.437 3.136 -2.176; H -0.930 2.865 5.258; H 0.366 1.910 4.517; H 0.054 3.553 3.957; H -2.181 2.828 3.113; H -2.754 0.404 3.090; H -1.338 0.069 4.084; H -2.649 1.060 4.737; H 0.269 4.603 1.429; H -1.135 4.481 0.371; H -1.319 4.277 2.113; H 0.730 3.965 -0.609; H 2.300 3.296 -2.297; H 1.876 1.600 -2.125; H 2.660 2.450 -0.786; H -0.612 2.186 -2.684; H -1.395 3.493 -1.796; H -0.077 3.849 -2.921; C 0.022 -0.198 -1.786; O 0.038 -0.387 -2.917; C 1.856 -0.173 0.032; O 2.984 -0.350 0.032; H 0.457 -0.692 2.054; H 0.174 0.025 2.182"}}, "repeat_with_ωB97M-V's_structures": {"reaction": {"enthalpy_at_298_K_kJ_per_mol": {"ωB97M-V": 67.7, "PBE0-D3(BJ)": 59.3, "r²SCAN-D4": 68.0, "ωB97M(2)": 82.6}, "change_from_the_first_kJ_per_mol": {"ωB97M-V electronic energy": -0.3, "zero-point energy": -1.4}}}, "rates": {"method": "Transition-state theory for this one path, with no tunnelling or recrossing, for a free precursor molecule in 100 Pa of the co-reactant. It's capped where the step or its reverse would outrun the collisions of hard spheres 5 Å across. Oxidative addition followed by reductive elimination, a common path on a centre with d electrons to spare, wasn't searched. It's the forward rate alone, in the high-pressure limit, so a small molecule at a reactor's pressure can be far slower, and a surface far faster. The rates aren't checked against measurements, and an error of 10 kJ/mol changes one 8-fold at 300 °C. The methods share their entropies, whose error can be tenfold too, and isn't in the spread.", "200 °C": {"log10_of_the_rate_per_s": {"ωB97M-V": -9.6, "PBE0-D3(BJ)": -9.2, "r²SCAN-D4": -8.7, "ωB97M(2)": -10.4}, "spread_across_methods_in_powers_of_ten": 1.6, "in_ωB97M-V": {"set_by": "the saddle", "ΔH_kJ_per_mol": 119, "log10_of_the_prefactor_of_exp(−ΔH/RT)_per_s": 3.5}}, "300 °C": {"log10_of_the_rate_per_s": {"ωB97M-V": -7.2, "PBE0-D3(BJ)": -6.8, "r²SCAN-D4": -6.4, "ωB97M(2)": -7.8}, "spread_across_methods_in_powers_of_ten": 1.4, "in_ωB97M-V": {"set_by": "the saddle", "ΔH_kJ_per_mol": 119, "log10_of_the_prefactor_of_exp(−ΔH/RT)_per_s": 3.6}}, "400 °C": {"log10_of_the_rate_per_s": {"ωB97M-V": -5.5, "PBE0-D3(BJ)": -5.1, "r²SCAN-D4": -4.8, "ωB97M(2)": -6.0}, "spread_across_methods_in_powers_of_ten": 1.2, "in_ωB97M-V": {"set_by": "the saddle", "ΔH_kJ_per_mol": 118, "log10_of_the_prefactor_of_exp(−ΔH/RT)_per_s": 3.7}}}, "species": [{"species": "Ru(iPr-amd)2(CO)2", "name": "dicarbonylbis(N,N'-diisopropylacetamidinato)ruthenium", "formula": "C18H34N4O2Ru", "spin": "singlet", "spins_tried": ["singlet", "triplet", "quintet"], "starts_relaxed": {"by the learned potential": 62, "by DFT, until clearly higher": 5}, "in_PBE0-D3(BJ)": {"bonds_to_the_centre": [{"ligand": "iPr-amd", "count": 2, "binds": "by 2 of its 2 possible donor atoms", "distances_Å": {"Ru–N": [2.091, 2.142]}, "sum_of_those_bonds'_orders": 0.82, "ligand's_intrinsic_charge_e": -0.32}, {"ligand": "CO", "count": 2, "distances_Å": {"Ru–C": 1.853}, "bond_order": 1.09, "relaxed_force_constant_N_per_m": 330, "ligand's_intrinsic_charge_e": -0.09}], "angles_degrees": {"C–Ru–C": [90], "C–Ru–N": [93, 104, 165], "N–Ru–N": [62, 88, 100, 156]}, "centre's_charge_e": {"intrinsic": 0.81, "Bader": 1.22}, "dipole_moment_D": 3.11, "highest_filled_level_eV": -5.5, "orbital_gap_eV": 5.19, "zero_point_energy_kJ_per_mol": 1333.4, "entropy_at_298_K_J_per_mol_K": 803, "strongest_harmonic_infrared_bands_[cm⁻¹,km/mol]": [[1567, 206], [1607, 686], [2046, 759], [2113, 615], [3130, 301]], "atoms_Å": "Ru 0.000 0.000 0.000; C -2.827 -1.920 -1.624; C -2.744 -1.820 -0.106; C -3.722 -0.783 0.422; N -1.403 -1.517 0.321; C -0.520 -2.402 0.756; C -0.874 -3.810 1.119; N 0.676 -1.858 0.822; C 1.902 -2.516 1.184; C 2.702 -1.655 2.150; C 2.717 -2.844 -0.061; H -2.570 -0.962 -2.080; H -3.837 -2.187 -1.944; H -2.133 -2.671 -2.007; H -3.028 -2.793 0.313; H -4.740 -1.012 0.102; H -3.702 -0.746 1.512; H -3.465 0.208 0.043; H -0.045 -4.322 1.600; H -1.726 -3.823 1.800; H -1.152 -4.376 0.228; H 1.672 -3.460 1.694; H 3.633 -2.152 2.430; H 2.941 -0.700 1.681; H 2.128 -1.451 3.054; H 2.952 -1.927 -0.605; H 3.656 -3.336 0.201; H 2.157 -3.498 -0.731; C 2.019 2.958 -1.223; C 2.640 1.953 -0.260; C 3.558 0.993 -0.999; N 1.626 1.231 0.462; C 1.216 1.510 1.690; C 1.933 2.452 2.605; N 0.116 0.842 1.966; C -0.665 0.929 3.170; C -1.899 1.792 2.942; C -1.052 -0.461 3.653; H 2.790 3.531 -1.742; H 1.418 2.440 -1.973; H 1.366 3.656 -0.694; H 3.249 2.510 0.462; H 4.044 0.306 -0.306; H 2.988 0.403 -1.720; H 4.330 1.538 -1.546; H 1.853 3.477 2.237; H 1.527 2.421 3.612; H 2.993 2.199 2.654; H -0.066 1.399 3.959; H -2.506 1.859 3.848; H -2.514 1.363 2.149; H -1.616 2.802 2.639; H -1.642 -0.966 2.887; H -0.166 -1.065 3.847; H -1.643 -0.400 4.569; C -1.019 1.411 -0.635; O -1.684 2.254 -1.035; C 0.346 -0.544 -1.737; O 0.592 -0.847 -2.813"}}, {"species": "H2", "name": "hydrogen", "formula": "H2", "smiles": "[H][H]", "spin": "singlet"}, {"species": "RuH(iPr-amd)(CO)2", "name": "dicarbonyl(N,N'-diisopropylacetamidinato)hydridoruthenium", "formula": "C10H18N2O2Ru", "spin": "singlet", "spins_tried": ["singlet", "triplet", "quintet"], "starts_relaxed": {"by the learned potential": 46, "by DFT, until clearly higher": 5}, "in_PBE0-D3(BJ)": {"bonds_to_the_centre": [{"ligand": "H", "count": 1, "distances_Å": {"Ru–H": 1.54}, "bond_order": 0.9, "relaxed_force_constant_N_per_m": 289, "ligand's_intrinsic_charge_e": 0.0}, {"ligand": "iPr-amd", "count": 1, "binds": "by 2 of its 2 possible donor atoms", "distances_Å": {"Ru–N": [2.123, 2.133]}, "sum_of_those_bonds'_orders": 0.75, "ligand's_intrinsic_charge_e": -0.37}, {"ligand": "CO", "count": 2, "distances_Å": {"Ru–C": 1.855}, "bond_order": 1.1, "relaxed_force_constant_N_per_m": 338, "ligand's_intrinsic_charge_e": -0.09}], "angles_degrees": {"C–Ru–C": [89], "C–Ru–H": [84, 85], "C–Ru–N": [104, 105, 166], "H–Ru–N": [97], "N–Ru–N": [62]}, "centre's_charge_e": {"intrinsic": 0.55, "Bader": 0.9}, "dipole_moment_D": 4.31, "highest_filled_level_eV": -5.79, "orbital_gap_eV": 3.9, "zero_point_energy_kJ_per_mol": 711.1, "entropy_at_298_K_J_per_mol_K": 579, "strongest_harmonic_infrared_bands_[cm⁻¹,km/mol]": [[1548, 362], [2057, 1041], [2124, 721], [3125, 115], [3132, 107]], "atoms_Å": "Ru 0.000 0.000 0.000; H 0.505 -0.430 -1.390; C -0.983 3.634 -0.466; C -1.670 2.579 -1.316; C -1.090 2.543 -2.724; N -1.557 1.292 -0.677; C -2.449 0.314 -0.736; C -3.804 0.404 -1.359; N -1.965 -0.786 -0.172; C -2.594 -2.081 -0.229; C -2.390 -2.809 1.089; C -2.055 -2.899 -1.396; H 0.085 3.420 -0.380; H -1.091 4.623 -0.913; H -1.406 3.658 0.539; H -2.729 2.854 -1.386; H -1.159 3.521 -3.204; H -0.037 2.253 -2.684; H -1.615 1.815 -3.345; H -4.563 0.027 -0.673; H -3.841 -0.211 -2.261; H -4.057 1.425 -1.632; H -3.673 -1.947 -0.376; H -2.875 -3.787 1.074; H -1.325 -2.964 1.275; H -2.798 -2.231 1.918; H -0.979 -3.046 -1.281; H -2.222 -2.387 -2.345; H -2.533 -3.880 -1.444; C 1.010 -1.429 0.616; O 1.629 -2.329 0.960; C 1.522 1.065 0.027; O 2.462 1.717 0.005"}}, {"species": "HiPr-amd", "name": "N,N'-diisopropylacetamidine", "formula": "C8H18N2", "smiles": "CC(=NC(C)C)NC(C)C", "spin": "singlet"}], "run_times": ["search over shapes, conformers and spins, with the learned potential OrbMol-v2, 4 runs (2 to 59 atoms): 10 to 1,757 s each on 4 vCPUs (AMD EPYC).", "PBE0-D3(BJ) relaxations and vibrations, in the DFT code (59 atoms): 2,837 s on 32 vCPUs (AMD EPYC).", "single points in four functionals, with PBE0's charges and bond orders, in the DFT code, 3 runs (59 to 61 atoms): 749 to 853 s each on 32 vCPUs (AMD EPYC, Intel Xeon).", "PBE0-D3(BJ) relaxations and vibrations, in the DFT code (2 atoms): 3 s on 4 vCPUs (AMD EPYC).", "single points in four functionals, with PBE0's charges and bond orders, in the DFT code, 2 runs (2 atoms): 7 to 10 s each on 4 vCPUs (AMD EPYC).", "PBE0-D3(BJ) relaxations and vibrations, in the DFT code, 2 runs (28 to 33 atoms): 95 to 2,074 s each on 16 vCPUs (AMD EPYC).", "single points in four functionals, with PBE0's charges and bond orders, in the DFT code, 4 runs (28 to 33 atoms): 60 to 383 s each on 16 vCPUs (AMD EPYC, Intel Xeon).", "PBE0 single points without and with spin–orbit coupling, in the DFT code, 2 runs (59 to 61 atoms): 60 to 80 s each on 32 vCPUs (AMD EPYC).", "PBE0 single points without and with spin–orbit coupling, in the DFT code (2 atoms): 3 s on 4 vCPUs (AMD EPYC).", "PBE0 single points without and with spin–orbit coupling, in the DFT code (33 atoms): 34 s on 16 vCPUs (AMD EPYC).", "PBE0 single points without and with spin–orbit coupling, in the DFT code (28 atoms): 14 s on 8 vCPUs (AMD EPYC).", "search for the saddle point, with the learned potential OrbMol-v2 (61 atoms): 5,436 s on 4 vCPUs (AMD EPYC).", "PBE0-D3(BJ) saddle search and vibrations, in the DFT code (61 atoms): 955 s on 32 vCPUs (AMD EPYC).", "ωB97M-V relaxation and vibrations, in the DFT code, 2 runs (33 to 59 atoms): 525 to 1,830 s each on 32 vCPUs (Intel Xeon).", "ωB97M-V relaxation and vibrations, in the DFT code (2 atoms): 6 s on 4 vCPUs (AMD EPYC).", "ωB97M-V relaxation and vibrations, in the DFT code (28 atoms): 154 s on 16 vCPUs (Intel Xeon)."]}